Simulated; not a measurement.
{"formula": "Sr8IrAg2", "space_group": "C2/m", "property": "relaxed structure and formation energy", "method": {"name": "r²SCAN+rVV10", "program": "our DFT code", "known_error": "On crystals of molecules or chains in our tests, it missed measured formation enthalpies by 0.07 eV per atom and volumes by 3% on average. Its competing phases and elements may have used any of our builds. Put on one zero, their energies agreed within 0.13 meV per atom in nine of ten, but about one magnetic run in fifty ended in another state."}, "notes": ["A learned potential took the relaxation's first steps, and DFT finished it. No distortion of lower symmetry was looked for, except any that an order of spins or orbitals brings, so the crystal may be unstable against one.", "The values with spin–orbit coupling rest on a further run, with no atom moved and the spins started along c. All the others leave it out. In our tests on six compounds, our DFT code and VASP differed by 0.01 eV per atom on average in the coupling's effect on the formation energy.", "The hull is built from a list of measured and predicted phases of these elements, in the same method. Most of those were relaxed by a learned potential and then loosely by DFT, which in a few left the potential's cell as it was.", "In our tests the cohesive energies of 22 transition metals missed by 0.4 eV per atom on average, and a compound carries its elements' errors in proportion.", "The states at the Fermi level are averaged over about 0.1 eV.", "A label such as Sr1 counts that element's sites, in the structure's order.", "The formation energy is relative to fcc Sr (ferromagnetic in r²SCAN+rVV10, unlike the real metal; the moments lower that metal by about 8 meV per Sr atom), fcc Ir and fcc Ag.", "Our list of phases has no other structure of this formula, so none was compared."], "caution": "Some of these results are doubtful; see the notes after them.", "values": {"formation_energy_eV_per_atom": -0.105, "energy_above_hull_meV_per_atom": 72, "cohesive_energy_eV_per_atom": 2.79, "band_gap_eV": 0.0, "states_at_fermi_level_per_eV_per_atom": 0.57, "unenhanced_sommerfeld_coefficient_mJ_per_K2_per_mol_of_atoms": 1.33, "density_g_per_cm3": 3.87, "volume_Å3_per_atom": 43.3, "magnetic_order": "ferromagnetic", "kind_of_order_is_decided_in_this_method": false, "net_moment_μB_per_formula_unit": 0.63, "formation_energy_with_spin_orbit_eV_per_atom": -0.092, "band_gap_with_spin_orbit_eV": 0.0, "dimensions_of_bonding": 1, "is_polar": false, "nearest_neighbours_Å": {"Ag–Ag": 2.86, "Sr–Ir": 2.87, "Sr–Ag": 3.18}, "neighbours": {"Sr1": "1 Ir at 2.96 Å and 1 Ag at 3.20 Å (Ir–Sr–Ag 79°)", "Sr2": "1 Ag at 3.18 Å", "Sr3": "1 Ir at 2.87 Å and 2 Ag at 3.27 Å", "Ir": "6 Sr (4 at 2.87 and 2 at 2.96 Å) [octahedron, angles 87 to 93°]", "Ag": "1 Ag at 2.86 Å and 6 Sr (1 at 3.18, 1 at 3.20 and 4 at 3.27 Å)"}, "shortest_distances_of_other_pairs_Å": {"Ir–Ag": 3.93, "Sr–Sr": 3.94}, "lowest_mixture_of_other_formulas": [{"formula": "Sr6Ir", "space_group": "Pnma", "share_of_atoms": 0.636, "formation_energy_eV_per_atom": -0.128, "structure_is_from": "Alexandria"}, {"formula": "SrAg", "space_group": "Pnma", "share_of_atoms": 0.364, "formation_energy_eV_per_atom": -0.262, "structure_is_from": "the Materials Project"}], "energy_above_that_mixture_meV_per_atom": 72}, "structure": {"cell": {"a": 14.589, "b": 7.989, "c": 8.174, "beta": 90.75}, "sites": [["Sr", "4i", 0.1945, 0, 0.1073], ["Sr", "4i", 0.296, 0, 0.6044], ["Sr", "8j", 0.0419, 0.2465, 0.757], ["Ir", "2a", 0, 0, 0], ["Ag", "4i", 0.094, 0, 0.4531]], "relaxed_in": "r²SCAN+rVV10", "before_relaxation": {"source": "a calculated one from the Alexandria database", "space_group": "C2/m", "cell": {"a": 14.538, "b": 8.026, "c": 8.318, "beta": 90.25}, "sites": [["Sr", "4i", 0.1961, 0, 0.1042], ["Sr", "4i", 0.299, 0, 0.605], ["Sr", "8j", 0.0427, 0.2457, 0.7571], ["Ir", "2a", 0, 0, 0], ["Ag", "4i", 0.0967, 0, 0.4524]]}}, "notes_on_the_results": {"notes": ["The strongest bonds, judged by their lengths, form chains, and the shortest contact between those is Sr–Sr at 4.05 Å.", "The magnetic order is undecided, since no order with opposed spins was tried. DFT often gives a metal weak moments that the real one lacks, so this one's may not be real.", "Its states at the Fermi level have no value with spin–orbit coupling, since the ground state and the further runs with it and without it don't all have the same net moment, which may or may not be the coupling's doing.", "The Sr–Sr contact of 4.05 Å isn't counted as a bond, but is at most 5% longer than the bonds in Sr metal, so the crystal's bonding may well be three-dimensional after all."]}, "run_times": {"relaxation_and_ground_state": ["The learned potential PET-MAD, first guess at the structure, which DFT may not use (11 atoms): 17 s on 4 vCPUs (AMD EPYC).", "Our DFT code, r²SCAN+rVV10 single point (11 atoms, 3×3×3 k-mesh, spin-polarised): 50 s on 4 vCPUs (AMD EPYC).", "Our DFT code, r²SCAN+rVV10 single point, 3 runs (11 atoms, 72 k-points, light settings): from 8 s to 22 s (spin-polarised) on 16 vCPUs (AMD EPYC), summing to 47 s.", "Our DFT code, r²SCAN+rVV10 relaxation, 4 runs (11 atoms): from 19 s (90 k-points, 5 steps) to 95 s (200 k-points, spin-polarised, 3 steps) on 16 vCPUs (AMD EPYC), summing to 3.4 min.", "Our DFT code, r²SCAN+rVV10 single point with band energies (11 atoms, 200 k-points, bands at 168 k-points, spin-polarised): 1.8 min on 16 vCPUs (AMD EPYC).", "Our DFT code, r²SCAN+rVV10 single point with density of states (11 atoms, 36 k-points, 288-point k-mesh for the density of states, spin-polarised): 36 s on 16 vCPUs (AMD EPYC).", "Our DFT code, r²SCAN+rVV10+SOC single point with density of states (11 atoms, 36 k-points, 288-point k-mesh for the density of states): 2.7 min on 16 vCPUs (AMD EPYC).", "Together these used 2.5 vCPU-hours."]}}